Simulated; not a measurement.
{"formula": "HoOsB2", "space_group": "Pnma", "property": "Bader charges", "method": {"name": "r²SCAN, with Bader's analysis of the density", "program": "our DFT code", "known_error": "In our tests on ten compounds of lanthanides with 4f in the core, our DFT code's charge on the lanthanide was 0.03 to 0.08 e higher than VASP's, and no other element's differed by more."}, "notes": ["A Bader charge is not an oxidation state: in a salt it's usually smaller, and in an alloy it also counts how the atoms share the space.", "Our own script averages the atoms' charges, and gives any maximum of the density on a bond between two like atoms of a non-metal or metalloid to those atoms.", "Electrons between the atoms, as in an electride, count as an atom's unless the density has a maximum there.", "The values leave out spin–orbit coupling.", "The remaining notes are on the crystal's structure and ground state.", "Ho is calculated as trivalent, with its 4f electrons held in the core, so their moment and levels are left out. Its PAW file is pslibrary's, regenerated with an added f projector that was set by agreement with VASP.", "The ground state's values with spin–orbit coupling are our DFT code's without it, plus the changes that VASP finds in r²SCAN, since our DFT code can't add it with our PAW files that hold 4f electrons in the core."], "values": {"mean_charges_e": {"Ho": 1.59, "Os": -0.54, "B": -0.53}, "mean_basin_volumes_Å3": {"Ho": 13.6, "Os": 18.0, "B": 8.7}}, "structure": {"cell": {"a": 5.851, "b": 5.284, "c": 6.346}, "sites": [["Ho", "4c", 0.0093, 0.25, 0.1653], ["Os", "4c", 0.1771, 0.25, 0.6807], ["B", "8d", 0.1378, 0.582, 0.4605]], "relaxed_in": "r²SCAN", "starting_structure": "a calculated one from the Materials Project"}, "ground_state": {"method": "r²SCAN", "program": "our DFT code", "energy_above_hull_meV_per_atom": 0, "magnetic_order_without_4f_moments": "none"}, "run_times": {"this_property": ["Our DFT code, r²SCAN single point with Bader charges (16 atoms, 448 k-points): 35 s on 16 vCPUs (Intel Xeon)."]}}